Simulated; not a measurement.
{"formula": "Pd3Au", "space_group": "I4/mmm", "property": "magnetocrystalline anisotropy and orbital moments", "method": {"name": "r²SCAN with spin–orbit coupling, in the projected form, by second variation, summed by tetrahedra", "program": "dft", "known_error": "On 20 ferromagnetic metals in our tests, given their measured structures and orders, it had the measured easy direction for 16 and the anisotropy constant within a factor of two for 10, but another order can reverse its sign. r²SCAN has no unique form for spins that can tilt. On 60 random magnets with small cells, in the DFT code but with smearing, older PAW data and coarser k-meshes, the spin–orbit part in its multicollinear form, which we trust less, differed from the projected form's by a median of 21%, and had the other sign for 6. In the projected form, second variation came within 10% of self-consistent runs for 56 of the 58 of those that had both."}, "notes": ["With so heavy an element, second variation can be a third off a self-consistent result.", "The anisotropy is for 0 K, and includes the dipolar energy. We haven't tested the orbital moments against measurements.", "An element's sites are numbered as they come in the structure."], "caution": "Some of these results are doubtful; see the notes after them.", "structure": {"cell": {"a": 3.964, "c": 7.928}, "sites": [["Pd", "2a", 0, 0, 0], ["Pd", "4d", 0, 0.5, 0.25], ["Au", "2b", 0, 0, 0.5]], "relaxed_in": "r²SCAN", "starting_structure": "a calculated one from the Alexandria database"}, "values": {"anisotropy_constant_MJ_per_m3": -0.014, "anisotropy_energy_meV_per_magnetic_atom": -0.0019, "easy_plane_at_right_angles_to": "c", "direction_is_clear_of_the_k_point_error": false, "spin_magnetisation_T": 0.13, "orbital_moments_μB": {"spins along c": {"Pd1": 0.035, "Pd2": 0.026, "Au": 0.018}, "spins along a": {"Pd1": 0.042, "Pd2": 0.024, "Au": 0.021}}}, "ground_state": {"method": "r²SCAN", "program": "dft", "energy_above_hull_meV_per_atom": 0, "magnetic_order": "ferromagnetic"}, "notes_on_the_results": {"notes": ["Spin–orbit coupling is added to the collinear state by second variation. In r²SCAN the spin moments within atomic spheres are Pd1 0.22, Pd2 0.26, Au 0.03 μB.", "The spins come out lying in the plane at right angles to c. Along c they cost 0.0019 meV per magnetic atom more, so K = −0.014 MJ/m³, to within about 0.048 from the k-points and how they are summed. K is too near its error, so which direction is easier isn't settled.", "In meV per magnetic atom, the energy along a less that along c is made of −0.0049 from spin–orbit coupling in second variation with smearing, +0.0031 from removing the smearing and −0.0001 from the dipolar fields between the atoms (without a sample's shape). Half the change in each element's spin–orbit energy is Pd +0.0228, Au +0.0007. That splits what two elements cause together equally between them, and would add up to the first part if second order were exact. Here the shares add up to +0.0235, which is far from it, so they are at best a rough guide to which element causes the anisotropy.", "Orbital moments are means over a site's atoms, projected on orthogonalised (Löwdin) atomic orbitals, in second variation, and positive where parallel to the atom's spin.", "The anisotropy field 2|K|/M would be 0.272 T, but no field, magnetic hardness or energy product is given as a value, since K's sign isn't settled.", "The dipolar part is summed over the spin density of the run without spin–orbit coupling. It leaves out each atom's field on itself, taking an atom to be all the points that lie nearest to it.", "In its projected form, r²SCAN sees the spin density only along the direction that is being tested, so a tilt of the spins away from that direction has no exchange field.", "By the DFT code's own check, second variation's spin–orbit part may be off even in sign, through terms of higher order in the coupling or too coarse a k-mesh.", "The finest k-mesh has 16,200 points. The directions' energies are summed on it by tetrahedra, which have no smearing but converge more slowly with the k-mesh. The density, the spin and orbital moments and the elements' shares have a Gaussian smearing of 0.1 eV. The PAW data and the cutoff, of 462 eV, are the defaults of the DFT code.", "The remaining notes are on the crystal's structure and ground state.", "DFT often gives a metal weak moments that the real one lacks, so this one's may not be real.", "Spin–orbit coupling takes the ground state's largest spin moment from 0.24 to 0.15 μB."]}, "run_times": {"this_property": ["r²SCAN single point (4 atoms, 600 k-points, spin-polarised): 16 s on 4 vCPUs (Intel Xeon).", "NumPy and SciPy, dipolar sum over the spin density: 2 s on 4 vCPUs (Intel Xeon).", "r²SCAN single point with force-theorem magnetic anisotropy, continued from the converged state, 2 runs (4 atoms, 600 k-points, spin-polarised): 98 s (4,800-point k-mesh for the non-self-consistent bands) and 3.4 min (16,200-point k-mesh for the non-self-consistent bands) on 4 vCPUs (Intel Xeon).", "Together these used 21 vCPU-minutes."]}}